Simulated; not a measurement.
{"material": "amorphous SiO₂/largely crystalline HfO₂ with an oxide layer of 75% Zr and 25% Ca", "family": "dipole layers between amorphous silica and largely crystalline hafnia", "design": {"dopant": "Zr", "codopant": "Ca", "share": 25}, "added_cations_1e14_per_cm2": {"Ca": 1.81, "Zr": 5.44}, "method": "Learned potentials made this structure. NEP89 quenched the two films, and PET-MAD relaxed them, and then, with every mass set to 25 u, melted the middle of the stack at 5000 K, held it at 3200 K for 4.5 ps, cooled it to 1400 K in 9 ps and then to 100 K, and relaxed it. r²SCAN at 500 eV (PAW, Γ point, dipole correction) then relaxed it for up to 12 steps, towards 0.12 eV/Å. Atoms tagged 0 stayed where the potentials put them, and those tagged 2 moved as one body. The undoped stacks' and crystalline oxides' values were calculated beforehand in the DFT code, with the same PAW files. A threshold shift is the vacuum step of a blank, which is the same stack with a layer of HfO₂, less this stack's.", "check_against_measurements": "This method missed its check: for six elements, differences between mean shifts were 0.32 V off, where 0.25 was allowed and predicting no change gives 0.44. That supports a large change's direction, and not its size. The other quantities are unchecked. No measured shift was compared for Ca. No measured shift was compared for Zr.", "limits": "There is no silicon channel, gate metal or fixed charge, and the layer was put at the interface by hand. The potentials have no explicit long-range electrostatics. PET-MAD's energies favour large dipoles more than r²SCAN's do, so it probably exaggerates differences between layers. The slab's free faces can set its gap. The melt's height is fixed by an assumed volume for each oxide, which the added thickness mostly repeats.", "note": "This is one small glass. Its step scatters from glass to glass by 0.6 to 1.2 V, depending on the layer, so only the mean of many is a prediction. A state's shares are as the DFT code divides it among the atoms, and another division would give other shares.", "zero_of_the_shifts": "The blank only adds HfO₂ to HfO₂, which should shift nothing, yet its vacuum step lies 0.26 ± 0.05 V from that of the stack with no layer, for an unknown cause. So the zero of these shifts is unsure by about that much, and those from the blank were mostly more negative than the measured ones.", "threshold_shift_of_all_cells_V": {"mean": -0.308, "standard_error": 0.065, "cells": 126, "mean_from_the_stack_with_no_layer": -0.053}, "r2SCAN": {"vacuum_step_hafnia_less_silica_eV": -0.35, "slab_gap_eV": 3.988, "highest_filled_state_shares": {"Si": 0.0, "O": 0.95, "Hf": 0.05, "Zr": 0.0, "Ca": 0.0}, "lowest_empty_state_shares": {"Si": 0.01, "O": 0.31, "Hf": 0.04, "Zr": 0.63, "Ca": 0.01}, "threshold_shift_V": -1.562, "largest_force_left_eV_per_angstrom": 0.725, "dopants": {"Ca": {"effective_coordination_number": 5.06, "oxygen_bond_angstrom": 2.333, "share_of_its_oxygens_on_Si": 0.73, "share_of_its_oxygens_on_Hf": 0.27}, "Zr": {"effective_coordination_number": 5.47, "oxygen_bond_angstrom": 2.09, "share_of_its_oxygens_on_Si": 0.32, "share_of_its_oxygens_on_Hf": 0.61}}, "Si_O_Si_bridges": 44, "oxygens_on_one_Si": 9, "O_O_bonds": 0}, "structure_from_the_learned_potentials": {"cell_angstrom": [10.5, 10.5, 29.0], "elements": "Si Si O O O O Si Si O Si Si Si O O Si O O O O O Si Si Si O Si Si O O Si Si O Si O O O O O Si Si O O O O O O O O O O O Si O Si O O O Si O O O Si O O O O O O O O Si Si O O O O O O O O Hf Hf O Hf Hf O O Hf O O Hf Hf O O O Hf O O O O O O O Hf O O Hf Hf Hf Hf O O Hf Hf O O O Hf Hf O O O O O O Hf O O Hf Hf O O O O Hf O O Hf O O O Hf O Hf O Zr O Ca O O O O O O Zr O O O Zr Ca O O Zr O Zr O Zr", "tags": "0101000101110111110101010110000011101111000110111011010110100001100110101222221122222221122112121212111111122221122122211121221212122111112211111111111111111111111111", "positions_angstrom": [[0.085, 1.847, 6.318], [0.92, 8.036, 9.329], [5.733, 1.923, 8.98], [6.59, 9.137, 12.382], [9.48, 2.924, 5.686], [9.494, 8.159, 6.257], [8.336, 3.964, 6.313], [9.863, 8.888, 11.746], [6.788, 7.422, 6.028], [4.302, 3.642, 11.336], [6.867, 1.118, 9.762], [3.48, 0.885, 12.768], [6.843, 3.628, 5.739], [3.466, 4.915, 11.858], [3.806, 8.219, 11.501], [9.383, 9.309, 16.234], [2.432, 7.297, 11.525], [8.978, 10.314, 11.792], [8.656, 5.58, 6.209], [4.632, 7.582, 12.736], [0.212, 9.227, 6.609], [10.188, 3.951, 11.584], [4.4, 2.756, 8.585], [8.59, 4.075, 12.133], [8.275, 7.118, 6.689], [8.686, 6.976, 9.755], [0.638, 8.917, 10.712], [4.267, 8.167, 5.246], [3.259, 9.254, 5.996], [3.869, 7.798, 8.365], [1.657, 8.867, 5.885], [5.261, 3.991, 6.0], [1.364, 3.003, 14.818], [7.817, 5.801, 10.467], [9.952, 8.154, 13.126], [4.216, 2.88, 5.374], [3.748, 9.862, 12.114], [0.734, 1.921, 13.806], [7.206, 4.957, 11.742], [3.74, 3.492, 9.817], [1.594, 2.156, 5.768], [10.28, 0.24, 6.122], [2.362, 7.375, 8.792], [4.409, 8.141, 9.951], [1.943, 0.955, 13.255], [8.092, 7.309, 8.31], [6.801, 1.058, 11.403], [3.882, 2.153, 11.856], [5.935, 3.965, 11.31], [3.715, 9.208, 7.567], [5.007, 2.565, 14.841], [8.352, 1.635, 9.412], [5.203, 6.975, 5.925], [6.73, 5.716, 13.055], [8.313, 3.641, 7.894], [6.973, 9.98, 9.663], [7.442, 9.836, 11.259], [0.012, 2.103, 7.919], [10.305, 6.813, 9.491], [4.516, 6.73, 7.365], [3.172, 1.799, 6.045], [5.078, 5.465, 5.3], [3.427, 1.845, 7.656], [0.763, 5.146, 11.905], [10.032, 3.597, 10.006], [3.462, 0.288, 5.489], [4.916, 3.97, 7.612], [5.678, 0.554, 17.975], [8.568, 8.252, 10.784], [9.313, 2.744, 8.787], [2.212, 5.872, 12.339], [0.502, 9.185, 8.227], [3.517, 8.814, 15.182], [4.508, 4.155, 21.941], [2.032, 2.4, 23.699], [4.841, 5.905, 23.753], [10.09, 2.398, 23.753], [2.032, 5.902, 23.7], [8.925, 2.515, 16.425], [10.015, 5.989, 17.595], [3.398, 9.402, 22.226], [7.28, 9.404, 23.697], [5.986, 7.651, 23.327], [0.734, 4.147, 23.328], [4.508, 0.653, 21.942], [1.98, 7.653, 21.74], [0.733, 7.649, 23.327], [3.061, 5.933, 20.138], [6.026, 5.386, 15.914], [0.736, 0.648, 23.329], [8.649, 9.401, 22.226], [0.711, 9.322, 19.783], [3.622, 5.941, 16.068], [9.76, 0.65, 21.941], [4.498, 2.271, 18.324], [7.231, 7.648, 21.74], [0.724, 7.879, 17.626], [2.032, 9.4, 23.699], [3.222, 9.313, 20.068], [7.282, 5.904, 23.7], [3.398, 4.254, 18.054], [5.932, 9.347, 19.902], [7.177, 4.181, 19.668], [5.788, 7.72, 17.927], [4.137, 2.594, 16.221], [1.872, 7.587, 19.568], [1.939, 4.209, 19.593], [3.397, 5.904, 22.226], [5.983, 0.651, 23.328], [4.84, 9.401, 23.753], [7.278, 2.4, 23.698], [7.6, 4.095, 16.324], [9.756, 9.33, 18.316], [10.091, 5.899, 23.751], [1.98, 4.152, 21.743], [0.375, 0.672, 18.057], [8.647, 2.398, 22.227], [8.648, 5.899, 22.226], [4.838, 2.405, 23.754], [8.452, 9.37, 20.006], [3.215, 2.44, 19.994], [8.696, 7.484, 18.186], [9.758, 4.147, 21.942], [8.471, 2.374, 19.988], [3.398, 2.404, 22.226], [7.23, 0.651, 21.742], [0.107, 2.64, 12.446], [5.983, 4.153, 23.329], [9.789, 2.392, 18.364], [7.228, 4.153, 21.743], [8.299, 5.888, 20.21], [1.981, 0.654, 21.741], [9.759, 7.65, 21.939], [7.158, 7.542, 19.583], [8.39, 0.554, 18.009], [7.072, 10.325, 14.766], [4.536, 9.369, 18.483], [8.675, 4.338, 18.187], [4.509, 7.653, 21.939], [10.09, 9.399, 23.752], [1.767, 0.655, 19.599], [0.71, 2.484, 19.847], [5.014, 5.794, 17.645], [5.921, 2.372, 19.812], [7.033, 0.615, 19.594], [6.069, 7.662, 14.872], [8.158, 1.826, 12.981], [3.221, 7.733, 17.948], [5.903, 5.789, 19.518], [9.928, 1.121, 14.354], [3.214, 0.586, 18.193], [6.123, 3.873, 17.828], [4.547, 3.892, 14.029], [5.391, 9.244, 14.059], [6.652, 2.635, 14.982], [0.834, 3.798, 17.666], [2.538, 6.104, 13.897], [4.942, 5.977, 14.174], [8.403, 7.634, 14.729], [8.802, 5.635, 15.93], [0.66, 5.865, 19.339], [2.323, 7.548, 16.081], [4.567, 1.079, 14.03], [2.203, 4.213, 16.17], [1.022, 5.859, 16.145], [8.546, 0.517, 15.854]]}, "structure_after_r2SCAN": {"cell_angstrom": [10.5, 10.5, 29.0], "elements": "Si Si O O O O Si Si O Si Si Si O O Si O O O O O Si Si Si O Si Si O O Si Si O Si O O O O O Si Si O O O O O O O O O O O Si O Si O O O Si O O O Si O O O O O O O O Si Si O O O O O O O O Hf Hf O Hf Hf O O Hf O O Hf Hf O O O Hf O O O O O O O Hf O O Hf Hf Hf Hf O O Hf Hf O O O Hf Hf O O O O O O Hf O O Hf Hf O O O O Hf O O Hf O O O Hf O Hf O Zr O Ca O O O O O O Zr O O O Zr Ca O O Zr O Zr O Zr", "tags": "0101000101110111110101010110000011101111000110111011010110100001100110101222221122222221122112121212111111122221122122211121221212122111112211111111111111111111111111", "positions_angstrom": [[0.085, 1.847, 6.318], [0.926, 7.984, 9.274], [5.733, 1.923, 8.98], [6.536, 8.836, 12.089], [9.48, 2.924, 5.686], [9.494, 8.159, 6.257], [8.336, 3.964, 6.313], [9.841, 8.659, 11.664], [6.788, 7.422, 6.028], [4.499, 3.361, 11.499], [6.864, 1.091, 9.734], [3.736, 0.432, 12.434], [6.843, 3.628, 5.739], [3.572, 4.623, 12.165], [4.017, 7.835, 11.372], [9.853, 8.554, 15.849], [2.644, 6.944, 11.282], [8.961, 10.081, 11.646], [8.656, 5.58, 6.209], [4.774, 7.136, 12.64], [0.212, 9.227, 6.609], [10.415, 3.696, 11.446], [4.4, 2.756, 8.585], [8.814, 3.724, 11.958], [8.275, 7.118, 6.689], [8.788, 6.798, 9.639], [0.671, 8.729, 10.712], [4.267, 8.167, 5.246], [3.259, 9.254, 5.996], [3.869, 7.798, 8.365], [1.657, 8.867, 5.885], [5.261, 3.991, 6.0], [1.722, 2.469, 14.413], [8.061, 5.497, 10.248], [9.913, 7.893, 13.012], [4.216, 2.88, 5.374], [3.898, 9.424, 11.844], [1.027, 1.434, 13.41], [7.48, 4.64, 11.5], [3.83, 3.417, 9.932], [1.594, 2.156, 5.768], [10.28, 0.24, 6.122], [2.362, 7.375, 8.792], [4.614, 7.886, 9.834], [2.192, 0.449, 12.878], [8.092, 7.309, 8.31], [6.798, 0.852, 11.366], [4.091, 1.752, 11.598], [6.129, 3.826, 11.083], [3.715, 9.208, 7.567], [5.415, 1.968, 14.346], [8.348, 1.73, 9.552], [5.203, 6.975, 5.925], [7.201, 5.45, 12.831], [8.313, 3.641, 7.894], [7.059, 9.966, 9.485], [7.41, 9.686, 11.094], [0.012, 2.103, 7.919], [10.383, 6.702, 9.314], [4.516, 6.73, 7.365], [3.172, 1.799, 6.045], [5.078, 5.465, 5.3], [3.427, 1.845, 7.656], [0.904, 4.905, 11.834], [10.208, 3.582, 9.86], [3.462, 0.288, 5.489], [4.916, 3.97, 7.612], [6.136, -0.203, 17.503], [8.599, 8.017, 10.692], [9.313, 2.744, 8.787], [2.294, 5.688, 12.28], [0.502, 9.185, 8.227], [4.107, 8.324, 15.404], [5.008, 3.317, 21.489], [2.532, 1.562, 23.247], [5.341, 5.067, 23.3], [10.59, 1.56, 23.301], [2.532, 5.064, 23.247], [9.305, 1.725, 16.05], [10.402, 5.193, 17.283], [3.898, 8.564, 21.774], [7.78, 8.566, 23.245], [6.486, 6.813, 22.875], [1.234, 3.309, 22.876], [5.008, -0.185, 21.49], [2.48, 6.815, 21.288], [1.233, 6.811, 22.875], [3.534, 5.085, 19.718], [6.45, 4.688, 15.555], [1.236, -0.19, 22.876], [9.149, 8.563, 21.773], [1.18, 8.516, 19.39], [3.994, 5.173, 15.428], [10.26, -0.188, 21.489], [4.992, 1.507, 17.896], [7.731, 6.81, 21.288], [1.214, 7.148, 17.245], [2.532, 8.562, 23.247], [3.702, 8.481, 19.538], [7.782, 5.066, 23.248], [3.875, 3.511, 17.677], [6.364, 8.554, 19.374], [7.637, 3.37, 19.233], [6.274, 6.954, 17.455], [4.552, 2.074, 15.712], [2.367, 6.748, 19.15], [2.394, 3.364, 19.197], [3.897, 5.066, 21.774], [6.483, -0.187, 22.876], [5.34, 8.563, 23.3], [7.778, 1.562, 23.245], [8.022, 3.322, 15.956], [10.232, 8.56, 17.928], [10.591, 5.061, 23.298], [2.48, 3.314, 21.29], [0.857, -0.146, 17.621], [9.147, 1.56, 21.775], [9.148, 5.061, 21.773], [5.338, 1.567, 23.302], [8.902, 8.549, 19.577], [3.688, 1.63, 19.542], [9.13, 6.729, 17.725], [10.258, 3.309, 21.49], [8.914, 1.56, 19.558], [3.898, 1.566, 21.773], [7.73, -0.187, 21.289], [0.367, 2.296, 12.142], [6.483, 3.315, 22.877], [10.259, 1.552, 17.982], [7.728, 3.315, 21.291], [8.77, 5.084, 19.736], [2.481, -0.184, 21.289], [10.259, 6.812, 21.486], [7.602, 6.76, 19.134], [8.871, -0.249, 17.603], [7.375, 9.694, 14.579], [4.968, 8.574, 17.902], [9.16, 3.522, 17.789], [5.009, 6.815, 21.487], [10.59, 8.561, 23.3], [2.25, -0.172, 19.159], [1.15, 1.61, 19.495], [5.351, 5.124, 17.264], [6.36, 1.555, 19.402], [7.475, -0.204, 19.15], [6.42, 7.091, 14.636], [8.487, 1.55, 12.71], [3.741, 6.685, 17.559], [6.369, 4.998, 19.024], [10.255, 0.578, 13.916], [3.68, -0.168, 17.72], [6.585, 3.016, 17.403], [5.037, 3.206, 13.328], [5.668, 8.757, 13.976], [7.04, 2.049, 14.515], [1.356, 2.826, 17.329], [2.172, 6.336, 13.759], [5.455, 5.489, 13.894], [8.71, 6.86, 14.562], [9.263, 4.829, 15.559], [1.127, 5.033, 18.936], [2.642, 6.835, 15.667], [4.866, 0.499, 13.678], [2.654, 3.408, 15.894], [1.507, 5.029, 16.013], [9.023, -0.255, 15.432]]}, "run_times": ["melt and quench of 2 cells with the learned potential PET-MAD, 64 runs (166 atoms): 1,982 to 6,646 s each on 4 vCPUs (AMD EPYC, Intel Xeon).", "r²SCAN relaxation, 126 runs (166 atoms): 110 to 870 s each on 16 vCPUs (AMD EPYC, Intel Xeon).", "HSE06 single point, 4 runs (166 atoms): 451 to 991 s each on 16 vCPUs (AMD EPYC, Intel Xeon)."]}